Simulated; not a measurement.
{"formula": "Sc3Co2In3", "space_group": "P-62m", "property": "magnetic ground state among collinear orders", "method": {"name": "r²SCAN", "program": "dft", "known_error": "On metals of V to Ni other than oxides and halides in our tests, it told rightly whether a magnet has a net moment or is an antiferromagnet in 82 of 96, made strong magnets' net moments 14% too large on average, and gave moments to 13 of 22 that have no magnetic order. Its competing phases and elements may have used any of our builds. Put on one zero, their energies agreed within 0.13 meV per atom in nine of ten, but about one magnetic run in fifty ended in another state."}, "notes": ["The moments are spins alone, and a site's is that within a sphere whose radius is about 0.4 of its atom's shortest bond.", "r²SCAN puts the magnetic metals Cr, Fe and Co too low in energy beside many of their compounds, so one that has been made can seem unstable, most of all where that element is among its competing phases.", "Plain r²SCAN's moments in the antiferromagnetic metals that we tested were about right where the measured ones are large, but 1 to 2 μB too high where those are about 2 μB or less. Plain r²SCAN also gives moments, small or large, to many metals that have no magnetic order."], "caution": "Some of these results are doubtful; see the notes after them.", "values": {"magnetic_order": "antiferromagnetic", "kind_of_order_is_decided_in_this_method": true, "net_moment_μB_per_formula_unit": 0.0, "site_moments_μB": {"Sc": [0.2, -0.2, 0.02, -0.02], "Co": [1.4, -1.4]}, "list_of_orders": [{"order": "spins opposed in none of the Co–Co pairs at 3.34 Å and all at 4.19 Å", "energy_meV_per_magnetic_atom": -28}, {"order": "the ground state's order (spins opposed in none of the Co–Co pairs at 3.34 Å and 2/3 at 4.19 Å)", "energy_meV_per_magnetic_atom": -19.4}, {"order": "spins opposed in none of the Co–Co pairs at 3.34 Å and 1/3 at 4.19 Å", "energy_meV_per_magnetic_atom": -13.3}, {"order": "parallel spins", "energy_meV_per_magnetic_atom": 0}, {"order": "spins opposed in all of the Co–Co pairs at 3.34 Å and all at 4.19 Å", "energy_meV_per_magnetic_atom": 46}]}, "structure": {"cell": {"a": 7.264, "c": 3.362}, "sites": [["Sc", "3f", 0.4189, 0, 0], ["Co", "2d", "1/3", "2/3", 0.5], ["In", "3g", 0.7586, 0, 0.5]], "relaxed_in": "r²SCAN", "starting_structure": "a calculated one from the Alexandria database"}, "ground_state": {"method": "r²SCAN", "program": "dft", "energy_above_hull_meV_per_atom": 58}, "notes_on_the_results": {"notes": ["By their coarse meshes of k-points, the list's energies can be several meV off.", "Spins are parallel out to 3.36 Å, and opposed in 2/3 of the Co–Co pairs at 4.19 Å and in 2/3 at 5.38 Å. The spins form alternating (110) layers, 3.6 Å apart.", "This is the lowest state found from 11 collinear starts. The list's distances and energies, per Co, are from rougher runs with fewer k-points, on the structure to which parallel spins first relaxed. With the two compared states relaxed and with the full k-points, this state lies 11.8 meV per Co below parallel spins. The order that is lowest in the list ends 3.1 meV per Co above this one. It seems to lack the change of structure that this one has. So that difference may be no coupling of the spins, and the pattern of the opposed spins is in doubt. The list leaves out further states, from +44 up.", "Parallel spins gain 17.0 meV per Co by a distortion that changes the crystal's symmetry, to which an opposed order led, and the comparison allows for that.", "In its magnetic order, a distortion strains the crystal by up to 0.5% and shifts atoms by up to 0.10 Å, which is averaged out in the structure that is given."]}}